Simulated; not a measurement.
{"formula": "C14H13NOS", "space_group": "P2_1", "property": "electric field gradients and quadrupole couplings", "method": {"name": "r²SCAN+rVV10", "program": "dft", "known_error": "In our tests on 74 crystals, 83 quadrupole couplings of various elements lay typically 10% from the measured ones, and within 25% four times in five, though small ones can be far off."}, "notes": ["The gradients are for atoms at rest. Vzz is the tensor's principal value of largest size. A coupling is the size of eQVzz/h, for the isotope's tabulated quadrupole moment Q (Stone, IAEA, INDC(NDS)-0833, 2021). A site's number counts its element's sites in the structure's order.", "Our tests had no ²H, and no ¹⁴N in a molecule. Where water or a CH₃, NH₃ or NH₄ group turns, a measured coupling is an average, and can be far smaller.", "The remaining notes are on the crystal's structure and ground state.", "In a crystal of molecules, the gap in r²SCAN+rVV10 was typically 35 to 45% narrower than by G₀W₀ in our tests."], "caution": "Some of these results are doubtful; see the notes after them.", "structure": {"cell": {"a": 5.752, "b": 12.678, "c": 7.904, "beta": 91.78}, "sites": [["C", "2a", 0.0279, 0, 0.2018], ["C", "2a", 0.072, 0.151, 0.0083], ["C", "2a", 0.052, 0.4116, 0.7016], ["C", "2a", 0.1907, 0.7711, 0.6786], ["C", "2a", 0.2429, 0.0483, 0.2191], ["C", "2a", 0.2335, 0.8533, 0.7923], ["C", "2a", 0.2675, 0.1351, 0.1091], ["C", "2a", 0.3197, 0.2841, 0.6151], ["C", "2a", 0.3471, 0.7528, 0.552], ["C", "2a", 0.3455, 0.6675, 0.4206], ["C", "2a", 0.4328, 0.9149, 0.7806], ["C", "2a", 0.4107, 0.3971, 0.348], ["C", "2a", 0.458, 0.3172, 0.4637], ["C", "2a", 0.4932, 0.2103, 0.7134], ["H", "2a", 0.0373, 0.2128, 0.9169], ["H", "2a", 0.0749, 0.8809, 0.3923], ["H", "2a", 0.0367, 0.7226, 0.6894], ["H", "2a", 0.1128, 0.8685, 0.8921], ["H", "2a", 0.1659, 0.2386, 0.5724], ["H", "2a", 0.1735, 0.6489, 0.3656], ["H", "2a", 0.2549, 0.4448, 0.3563], ["H", "2a", 0.377, 0.0198, 0.3069], ["H", "2a", 0.4213, 0.1841, 0.1039], ["H", "2a", 0.4012, 0.1475, 0.7785], ["H", "2a", 0.4662, 0.8307, 0.1401], ["H", "2a", 0.4657, 0.977, 0.8723], ["H", "2a", 0.416, 0.5944, 0.4751], ["O", "2a", 0.3709, 0.7699, 0.1681], ["N", "2a", 0.2554, 0.3717, 0.722], ["S", "2a", 0.142, 0.5619, 0.9524]], "relaxed_in": "r²SCAN+rVV10", "starting_structure": "a measured one from the Crystallography Open Database"}, "values": {"sites": {"C1": {"Vzz_1e21_V_per_m2": -2.14, "asymmetry": 0.4}, "C2": {"Vzz_1e21_V_per_m2": -2.57, "asymmetry": 0.13}, "C3": {"Vzz_1e21_V_per_m2": 3.54, "asymmetry": 0.11}, "C4": {"Vzz_1e21_V_per_m2": 2.78, "asymmetry": 0.08}, "C5": {"Vzz_1e21_V_per_m2": 2.61, "asymmetry": 0.13}, "C6": {"Vzz_1e21_V_per_m2": 3.05, "asymmetry": 0.08}, "C7": {"Vzz_1e21_V_per_m2": 2.31, "asymmetry": 0.25}, "C8": {"Vzz_1e21_V_per_m2": 1.8, "asymmetry": 0.49}, "C9": {"Vzz_1e21_V_per_m2": 2.83, "asymmetry": 0.4}, "C10": {"Vzz_1e21_V_per_m2": 0.43, "asymmetry": 0.85}, "C11": {"Vzz_1e21_V_per_m2": 2.86, "asymmetry": 0.09}, "C12": {"Vzz_1e21_V_per_m2": 2.8, "asymmetry": 0.12}, "C13": {"Vzz_1e21_V_per_m2": 2.44, "asymmetry": 0.63}, "C14": {"Vzz_1e21_V_per_m2": 3.18, "asymmetry": 0.41}, "H1": {"Vzz_1e21_V_per_m2": 2.91, "asymmetry": 0.06, "isotope": "2H", "quadrupole_coupling_size_MHz": 0.201, "highest_NQR_line_MHz": 0.154}, "H2": {"Vzz_1e21_V_per_m2": 2.58, "asymmetry": 0.08, "isotope": "2H", "quadrupole_coupling_size_MHz": 0.178, "highest_NQR_line_MHz": 0.137}, "H3": {"Vzz_1e21_V_per_m2": 2.86, "asymmetry": 0.05, "isotope": "2H", "quadrupole_coupling_size_MHz": 0.198, "highest_NQR_line_MHz": 0.151}, "H4": {"Vzz_1e21_V_per_m2": 2.88, "asymmetry": 0.06, "isotope": "2H", "quadrupole_coupling_size_MHz": 0.199, "highest_NQR_line_MHz": 0.152}, "H5": {"Vzz_1e21_V_per_m2": 2.61, "asymmetry": 0.04, "isotope": "2H", "quadrupole_coupling_size_MHz": 0.18, "highest_NQR_line_MHz": 0.137}, "H6": {"Vzz_1e21_V_per_m2": 2.77, "asymmetry": 0.02, "isotope": "2H", "quadrupole_coupling_size_MHz": 0.191, "highest_NQR_line_MHz": 0.144}, "H7": {"Vzz_1e21_V_per_m2": 2.88, "asymmetry": 0.06, "isotope": "2H", "quadrupole_coupling_size_MHz": 0.199, "highest_NQR_line_MHz": 0.152}, "H8": {"Vzz_1e21_V_per_m2": 2.89, "asymmetry": 0.06, "isotope": "2H", "quadrupole_coupling_size_MHz": 0.199, "highest_NQR_line_MHz": 0.153}, "H9": {"Vzz_1e21_V_per_m2": 2.85, "asymmetry": 0.06, "isotope": "2H", "quadrupole_coupling_size_MHz": 0.197, "highest_NQR_line_MHz": 0.15}, "H10": {"Vzz_1e21_V_per_m2": 2.63, "asymmetry": 0.05, "isotope": "2H", "quadrupole_coupling_size_MHz": 0.182, "highest_NQR_line_MHz": 0.139}, "H11": {"Vzz_1e21_V_per_m2": 3.77, "asymmetry": 0.15, "isotope": "2H", "quadrupole_coupling_size_MHz": 0.261, "highest_NQR_line_MHz": 0.206}, "H12": {"Vzz_1e21_V_per_m2": 2.89, "asymmetry": 0.06, "isotope": "2H", "quadrupole_coupling_size_MHz": 0.2, "highest_NQR_line_MHz": 0.153}, "H13": {"Vzz_1e21_V_per_m2": 2.74, "asymmetry": 0.0, "isotope": "2H", "quadrupole_coupling_size_MHz": 0.189, "highest_NQR_line_MHz": 0.142}, "O": {"Vzz_1e21_V_per_m2": -16.6, "asymmetry": 0.89, "isotope": "17O", "quadrupole_coupling_size_MHz": 10.3, "highest_NQR_line_MHz": 2.76}, "N": {"Vzz_1e21_V_per_m2": -7.96, "asymmetry": 0.02, "Vzz_axis": "at 52° to its shortest bond (to C)", "isotope": "14N", "quadrupole_coupling_size_MHz": 3.93, "highest_NQR_line_MHz": 2.97}, "S": {"Vzz_1e21_V_per_m2": 15.9, "asymmetry": 0.46, "isotope": "33S", "quadrupole_coupling_size_MHz": 26.6, "highest_NQR_line_MHz": 13.8}}}, "ground_state": {"method": "r²SCAN+rVV10", "program": "dft", "energy_above_hull_meV_per_atom": 205, "magnetic_order": "none"}, "notes_on_the_results": {"notes": ["Among the atoms of N, Vzz lies along 2 different directions.", "By Löwdin's projections, N's p orbital along the axis of Vzz holds 1.57 electrons, and the two across it 1.17 each on average. These counts move charge from anions to cations, so they compare only between sites with like neighbours, and to about 0.03 electron. In our tests such counts followed large changes of a gradient, but not always those of about 10%.", "Where the asymmetry is near 1, Vzz's sign and axis say little.", "The remaining notes are on the crystal's structure and ground state.", "Its volume ends 9% smaller than in the measured structure from which it began. The calculation leaves out thermal and zero-point expansion."]}, "run_times": {"this_property": ["r²SCAN+rVV10 single point with electric field gradients (60 atoms, 84 k-points): 15 s on 16 vCPUs (AMD EPYC).", "r²SCAN+rVV10 single point (60 atoms, 84 k-points): 44 s on 16 vCPUs (Intel Xeon).", "Together these used 16 vCPU-minutes."]}}